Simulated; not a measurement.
{"material": "amorphous As₁₈Se₈₂", "family": "infrared chalcogenide glasses", "design": {"base": "Se", "second": "As", "second_percent": 18, "third": null, "third_percent": 0, "fourth": null, "fourth_percent": 0}, "nominal_atomic_percent": {"As": 18.0, "Se": 82.0}, "method": "One cell of this glass, which learned potentials quenched from the melt and DFT then relaxed. One cell's values scatter about the glass's. The melts were cooled under a load, which was chosen to bring six trial glasses near their measured densities. So fast a quench leaves more disorder than a real glass has, and the composition may really crystallise or unmix. VASP then calculated the cells in r²SCAN+rVV10 at one k-point, without spin. A cell counts as relaxed if no force is over 0.15 eV/Å. A learned potential proposes how the ions follow a strain or a field, and directions in which it slides are pinned. That can leave one cell's modulus a fifth too high. The moduli are Voigt's averages, an upper bound. Neighbours are counted within 0.4 Å of the sum of their covalent radii but not across four-membered rings, and their means are over the atoms. The mean bond length averages each kind of bond's median. The formation energy is from the elements' crystals and molecules, whose runs had their own cutoff and k-meshes, with no correction. The electrons' responses are plain r²SCAN's. The spectrum is of independent electrons on a finer mesh, with the empty bands raised by HSE06's shift. Tauc's line is fitted where α is 100,000 to 400,000 per cm. The index is at 1550 nm, from that spectrum alone. The index leaves out the defects' absorption, below the Tauc gap or under 0.25 eV in r²SCAN. A nearly gapless cell's index can be a fifth from the others'.", "check_against_measurements": {"summary": "Against measurements on chalcogenide films and glasses, this method's mean error, and its root-mean-square error in a change, were: density 3% low and 4% (32 cases, and 1 with no value); Young's modulus 14% low and 20% (32 cases); index 7% high and 11% (18 cases); dielectric constant κ 4% high and 24% (8 cases, and 2 with no value); Tauc gap 22% low and 29% (27 cases). Over amorphous materials of all sorts, they were 1% high and 2% for 50 bond lengths, and 1% high and 13% for 53 coordination numbers. Between like materials the Tauc gap did no better than predicting no change. There were too few cases to judge dielectric constant κ. No formation energy or thermal conductivity was compared.", "properties": {"density": {"bar": "met", "least_change_taken_as_resolved": "10%"}, "Young's modulus": {"bar": "missed, with an error in a change of 20%, against a bar of 13% and 44% for predicting no change", "least_change_taken_as_resolved": "22%"}, "refractive index": {"bar": "missed, with an error in a change of 11%, against a bar of 3.5% and 22% for predicting no change", "least_change_taken_as_resolved": "13%"}, "mean bond length": {"bar": "missed, with an error in a change of 2.7% among films, against a bar of 2% and 22% for predicting no change", "least_change_taken_as_resolved": "4%"}, "mean coordination number": {"bar": "missed, with an error in a change of 13% (15% among films), against a bar of 10% and 69% for predicting no change", "least_change_taken_as_resolved": "17%"}}, "failed": {"Tauc gap, between like materials": "an error in a change of 29%, against a bar of 9% and 24% for predicting no change"}}, "atoms_in_the_cell": {"As": 18, "Se": 82}, "density_g_per_cm3": 4.296, "youngs_modulus_gpa": 14.411, "mean_coordination": 2.18, "mean_bond_length_angstrom": 2.389, "formation_energy_ev_per_atom": 0.041, "bulk_modulus_gpa": 11.72, "shear_modulus_gpa": 5.564, "failures": [], "structure_from_the_learned_potential": {"cubic_cell_side_angstrom": 14.461, "positions_angstrom": {"As": [[7.002, 6.13, 9.263], [11.035, 5.416, 13.602], [13.993, 5.567, 11.823], [8.812, 2.591, 13.487], [13.841, 10.493, 0.462], [3.528, 11.041, 11.531], [0.183, 11.822, 10.134], [12.17, 13.944, 2.814], [2.411, 0.077, 8.764], [12.391, 13.733, 13.824], [0.582, 6.339, 6.498], [12.041, 11.819, 5.5], [9.09, 13.861, 11.758], [5.372, 3.5, 3.269], [12.566, 5.084, 4.888], [6.381, 12.514, 1.939], [8.69, 12.474, 4.521], [14.294, 7.225, 1.662]], "Se": [[6.294, 8.742, 6.835], [9.053, 12.811, 6.89], [3.865, 9.495, 13.412], [6.532, 12.868, 10.05], [4.898, 8.541, 8.687], [9.988, 13.834, 14.023], [1.296, 14.026, 12.147], [0.49, 4.865, 4.599], [7.539, 1.545, 8.023], [13.734, 12.231, 7.102], [0.74, 1.765, 2.112], [12.547, 11.43, 13.119], [9.089, 10.423, 0.391], [3.429, 13.081, 12.839], [3.66, 9.956, 4.874], [5.711, 2.798, 10.012], [3.766, 3.3, 8.637], [10.645, 9.482, 11.164], [5.283, 5.812, 3.972], [3.123, 11.998, 3.835], [11.795, 1.775, 2.199], [6.322, 12.599, 4.486], [5.204, 6.503, 1.721], [1.695, 6.829, 0.147], [3.573, 2.441, 4.464], [11.113, 13.331, 10.517], [8.505, 7.427, 2.597], [8.787, 3.44, 3.339], [0.23, 8.462, 5.419], [4.868, 0.877, 10.952], [6.882, 9.968, 13.967], [2.98, 1.277, 2.482], [7.083, 2.574, 4.689], [2.094, 8.452, 3.999], [8.766, 4.956, 13.035], [8.973, 4.719, 9.395], [7.424, 7.52, 11.201], [13.65, 10.311, 8.504], [3.764, 7.633, 11.939], [8.144, 7.416, 7.604], [1.447, 4.811, 10.6], [11.856, 2.865, 5.543], [11.093, 5.24, 1.56], [9.124, 10.108, 4.897], [1.249, 1.71, 13.162], [5.598, 0.871, 13.99], [7.421, 10.685, 10.039], [3.154, 7.112, 7.899], [2.208, 12.139, 8.821], [3.356, 5.332, 0.855], [6.439, 3.022, 13.92], [11.15, 7.346, 10.382], [9.496, 0.625, 6.854], [5.718, 6.48, 12.446], [2.508, 3.454, 12.236], [13.735, 11.279, 3.787], [9.713, 10.672, 9.337], [12.703, 6.134, 7.045], [13.426, 5.012, 1.309], [6.382, 12.213, 13.598], [4.038, 11.854, 1.698], [9.424, 1.52, 2.114], [12.412, 2.462, 7.789], [1.132, 0.789, 6.809], [13.448, 8.26, 14.075], [4.372, 14.411, 7.308], [0.089, 13.907, 2.629], [8.85, 1.741, 11.217], [11.895, 3.203, 13.174], [13.524, 7.281, 10.166], [7.462, 9.27, 3.408], [12.609, 0.292, 11.652], [12.249, 10.203, 2.275], [12.043, 14.193, 5.217], [12.372, 3.938, 10.998], [4.137, 5.085, 7.176], [9.882, 8.317, 0.713], [5.42, 12.461, 7.91], [6.208, 0.451, 1.872], [1.241, 10.247, 11.619], [8.174, 3.692, 7.397], [0.262, 2.693, 7.884]]}}, "structure_relaxed_by_dft": {"cubic_cell_side_angstrom": 14.462, "positions_angstrom": {"As": [[6.847, 5.86, 9.286], [10.732, 5.546, 14.075], [13.814, 5.248, 12.0], [8.184, 2.819, 13.886], [13.751, 10.665, 14.384], [3.423, 10.733, 11.476], [0.211, 11.596, 9.831], [12.324, 0.039, 2.806], [2.373, 14.149, 8.376], [12.365, 13.753, 13.646], [0.15, 7.331, 6.717], [12.35, 11.979, 5.178], [8.979, 14.428, 11.787], [5.573, 3.54, 3.331], [12.569, 5.113, 5.178], [6.931, 12.692, 2.122], [8.968, 12.133, 4.794], [14.276, 7.72, 1.564]], "Se": [[5.802, 8.721, 7.129], [9.482, 12.725, 7.068], [3.625, 9.208, 13.382], [6.838, 12.376, 10.036], [4.273, 7.812, 8.626], [10.018, 14.192, 13.979], [1.2, 13.711, 12.077], [0.481, 5.203, 5.48], [7.906, 1.317, 8.182], [14.074, 11.935, 6.828], [0.886, 2.358, 2.074], [12.302, 11.547, 12.675], [9.099, 10.621, 0.161], [3.315, 12.771, 12.786], [3.429, 10.766, 4.875], [5.722, 2.495, 10.234], [3.755, 2.769, 8.828], [10.419, 8.61, 11.555], [5.282, 5.789, 4.212], [3.286, 12.232, 3.042], [12.123, 2.42, 2.611], [6.673, 12.873, 4.527], [4.939, 6.508, 2.006], [1.616, 6.716, 0.245], [3.806, 2.231, 4.32], [10.927, 14.138, 10.384], [8.093, 7.666, 2.323], [8.942, 3.786, 3.766], [0.129, 8.791, 4.807], [5.077, 0.341, 10.864], [7.05, 10.007, 13.5], [3.102, 1.589, 2.156], [7.229, 2.464, 4.708], [2.402, 8.767, 4.2], [8.343, 5.213, 14.005], [9.081, 4.893, 9.167], [6.976, 7.32, 11.202], [13.517, 10.094, 8.248], [3.37, 7.328, 11.962], [7.715, 7.278, 7.561], [1.01, 3.96, 10.77], [11.902, 3.19, 6.545], [11.093, 5.769, 2.027], [8.693, 9.792, 5.394], [1.167, 1.179, 13.45], [5.68, 0.607, 13.901], [7.827, 10.246, 9.512], [2.978, 6.157, 7.499], [2.362, 11.76, 8.639], [2.988, 5.254, 1.399], [5.765, 2.938, 13.934], [11.464, 7.337, 9.823], [9.76, 0.563, 6.738], [5.331, 6.113, 12.361], [2.313, 3.004, 12.468], [13.924, 11.764, 3.241], [9.961, 10.652, 10.517], [12.216, 7.096, 6.559], [13.391, 5.508, 1.602], [6.357, 12.007, 12.638], [4.901, 11.435, 1.549], [9.825, 2.335, 2.132], [13.712, 2.681, 7.928], [1.47, 14.417, 6.152], [13.294, 8.339, 13.898], [4.763, 14.287, 7.677], [0.219, 14.461, 2.447], [8.624, 2.363, 11.537], [11.563, 3.312, 13.608], [13.731, 7.031, 10.295], [7.246, 9.409, 3.535], [12.651, 0.599, 11.662], [12.262, 10.723, 1.886], [12.328, 14.377, 5.228], [11.771, 4.114, 11.404], [4.329, 4.273, 7.142], [9.844, 8.547, 0.847], [5.655, 12.207, 7.695], [6.25, 0.478, 1.835], [1.083, 10.048, 11.45], [8.157, 3.52, 7.433], [1.016, 2.278, 6.419]]}}, "run_times": ["melt and quench on a learned NEP in LAMMPS, and an anneal on PET-MAD-S 1.6, 6 runs (100 atoms): 701 to 837 s each on 4 vCPUs (Intel Xeon).", "r²SCAN+rVV10 relaxation in VASP, 6 runs (100 atoms): 548 to 2,835 s each on 16 vCPUs (AMD EPYC, Intel Xeon).", "r²SCAN response to a field in VASP, 4 runs (100 atoms): 1,066 to 1,596 s each on 16 vCPUs (Intel Xeon).", "r²SCAN+rVV10 force constants in VASP, 4 runs (100 atoms): 445 to 817 s each on 16 vCPUs (AMD EPYC, Intel Xeon).", "r²SCAN+rVV10 elastic constants in VASP, 6 runs (100 atoms): 660 to 1,261 s each on 16 vCPUs (AMD EPYC, Intel Xeon).", "HSE06 levels in VASP, 4 runs (100 atoms): 152 to 250 s each on 16 vCPUs (AMD EPYC, Intel Xeon).", "r²SCAN optical spectrum in VASP, 4 runs (100 atoms): 513 to 660 s each on 16 vCPUs (AMD EPYC, Intel Xeon)."]}